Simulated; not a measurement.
{"step": "CH3CH2CH3* → CH3CH2CH2* + H*", "face": "hexagonal MoSi₂(10-11)", "about": "Part of a network of reactions for the thermal atomic layer deposition of MoSi2 on itself. The slab was cut from the crystal at rev-vdW-DF2's lattice (a = 4.612, c = 6.600 Å), and is 6.8 Å thick, with its lowest 45% of atoms held and Si outermost. In rev-vdW-DF2 it had the lowest surface energy, by only 0.7%, of 24 endings of 6 low-index faces that aren't polar, each in its smallest cell, at chemical potentials midway between those of the film's equilibria with its two neighbouring solids. In rev-vdW-DF2's tests of this slab with Cl, CO and an adatom, a finer k-mesh than the energies' moved an energy of adsorption by up to 0.02 eV (1.5%), a wider cell (where the site was the same) by 0.02 eV (1.3%), and more held layers by 0.03 eV (2.0%), where the percentages are of those energies' mean size. The solid MoSi2 of a cycle's reactions is the usual form, against which this one's static energy is +0.028 eV an atom in rev-vdW-DF2. The film is taken to be this form of the crystal, though it may grow in another, or be amorphous.", "method": "Plane-wave PAW DFT in our DFT code. rev-vdW-DF2 made the structures and vibrations, from starts that learned potentials proposed, and r²SCAN+rVV10, optB88-vdW and RPBE are single points on those structures. optB88-vdW is close kin to rev-vdW-DF2, so their agreement shows little, and RPBE has no dispersion, so it binds large fragments too weakly. A star marks what is adsorbed. Each fragment is alone in its cell on a clean face, where a film that grows is crowded and rough. Energies are electronic, with no zero-point energy unless they say so. The slab is Mo18Si42, with its lowest 27 atoms held, in a cell of 1.07 nm² by 25 Å, with a dipole correction. Its k-mesh is 2×2 shifted for structures and 3×3 for energies, which are extrapolated from a Gaussian smearing of 0.2 eV. Each energy had a search for lower electronic states. rev-vdW-DF2's also tested for a magnet, and the other methods have spin only where it found one. Wavenumbers are with the slab held still, so by the reduced mass the stretch of a bond to one of its atoms is too low, by up to about half where that atom is much the lighter. Reactants and products are each at their lowest found, and apart, from runs that aren't among those timed here. Free molecules and solids were relaxed in rev-vdW-DF2 too, in cells and meshes of their own, and each method has one cutoff for them and the slab. Atoms count as bonded within 1.22 times the sum of their covalent radii plus 0.1 Å, and hollows of different stacking aren't told apart.", "search": "The learned potential PET-MAD began 18 scans and 40 guesses with the bonds half made, and refined the lowest, which it also tried at 24 other places. Another learned potential climbed from 32 copies of the lowest tops. DFT tried 4 of the lowest paths, and a lower one may exist. Moves between sites and conformers are taken to be faster than the step. One calculator jumped between all these structures, which is the likely cause of any warning on its trajectory's energy.", "known_errors": ["Against 15 barriers of small molecules on Ru, Rh, Ir and NiAl, derived from measurements (three are those of functionals that match molecular beams, one of them RPBE), the mean absolute error was 0.41 eV (46% of the mean size) in rev-vdW-DF2, 0.50 (55%) in r²SCAN+rVV10, 0.35 (39%) in optB88-vdW and 0.16 (18%) in RPBE. On average rev-vdW-DF2 put the 7 from the gas 0.56 eV (77%) too low, the 5 splittings on the surface 0.29 eV (31%) too low and the 3 recombinations 0.28 eV (22%) too high. In rev-vdW-DF2, 29 differences between them of over 0.2 eV (0.87 on average) were 58% off, and 86% had the right sign. So rev-vdW-DF2 missed our pass mark (0.2 eV and 25%, with differences under 50% off and 85% right in sign). RPBE met it. Trends between faces are barely tested. No measured case had a halogen, a precursor or a large ligand, or was on Mo or a silicide.", "A random 162 steps were searched again on PET-MAD alone, about three times as hard and from another seed. In rev-vdW-DF2 its top was over 0.1 eV lower (about 14% of a typical barrier) in 24, and that much higher in 11. Only 10 of the lower ones were converged saddles that lead to the products, and those were at most 0.5 eV lower.", "As a test of the program alone, VASP made r²SCAN+rVV10 single points on the same structures for 1099 steps of smaller fragments without spin. Its barriers differed from our DFT code's by a mean 0.004 eV (0.6% of their mean size), and by at most 0.03."], "outcome": "The top is a saddle that was converged on DFT's forces, with a negative curvature along its mode. DFT relaxations from its two sides gave the structures before and after it. Those could stop at 0.05 eV/Å, so either may be a shelf and no true minimum.", "top_above_the_reactants_eV": {"rev-vdW-DF2": 1.44, "r²SCAN+rVV10": 1.46, "optB88-vdW": 1.54, "RPBE": 1.76, "range": "0.32 eV, 21% of their mean size (0.10 eV without RPBE)"}, "top_above_the_free_molecule_eV": {"rev-vdW-DF2": 1.11, "r²SCAN+rVV10": 1.13, "optB88-vdW": 1.13, "RPBE": 1.92, "range": "0.81 eV, 61% of their mean size (0.02 eV without RPBE)", "signs": "agree"}, "reaction_energy_eV": {"rev-vdW-DF2": -0.28, "r²SCAN+rVV10": -0.48, "optB88-vdW": -0.23, "RPBE": -0.01, "range": "0.47 eV, 188% of their mean size (0.25 eV without RPBE)", "signs": "too near zero to tell"}, "rates": {"about": "By transition-state theory, at kT/h over the highest in free energy of the top and the two sides, with no tunnelling, diffusion or count of equivalent paths. Where two fragments meet, a constant is per site, and is to be multiplied by both coverages. The adsorbate's atoms vibrate harmonically on a rigid slab, with imaginary modes and those under 50 cm⁻¹ raised to that, which understates the entropy of what is loosely bound.", "°C": [200, 300, 400], "forward": {"rev-vdW-DF2_zero_point_change_to_the_top_eV": -0.15, "rev-vdW-DF2_prefactor_over_the_top_at_300_°C_per_s": "2.3e+11", "log10_rate_constant_per_s": {"rev-vdW-DF2": [-2.4, 0.0, 1.7], "r²SCAN+rVV10": [-2.6, -0.1, 1.6], "optB88-vdW": [-3.4, -0.8, 1.0], "RPBE": [-5.7, -2.7, -0.6], "range": [3.3, 2.7, 2.3], "range_without_RPBE": [1.0, 0.8, 0.7]}}, "backward": {"rev-vdW-DF2_zero_point_change_to_the_top_eV": -0.06, "rev-vdW-DF2_prefactor_over_the_top_at_300_°C_per_s": "1.4e+13", "log10_rate_constant_per_s": {"rev-vdW-DF2": [-4.7, -1.5, 0.7], "r²SCAN+rVV10": [-7.0, -3.4, -0.9], "optB88-vdW": [-5.1, -1.9, 0.4], "RPBE": [-5.1, -1.9, 0.4], "range": [2.3, 1.9, 1.6], "range_without_RPBE": [2.3, 1.9, 1.6]}}, "from_the_gas": {"about": "Of an ideal gas that is trapped at every collision, and then either leaves or takes this step, on 15 sites a nm².", "collisions_per_site_and_s_at_10_Pa": [12000.0, 11000.0, 10000.0], "log10_chance_per_collision": {"rev-vdW-DF2": [-14.3, -12.3, -10.9], "r²SCAN+rVV10": [-14.5, -12.5, -11.0], "optB88-vdW": [-14.5, -12.5, -11.0], "RPBE": [-22.9, -19.5, -17.0], "range": [8.6, 7.2, 6.1], "range_without_RPBE": [0.2, 0.2, 0.1]}}}, "in_rev-vdW-DF2": {"apart": {"CH3CH2CH3*": "no bond to the slab", "CH3CH2CH2*": "C to 1 Si", "H*": "H to 1 Mo and 1 Si"}, "along_the_path": {"before": {"eV_against_the_top_on_the_structures_mesh": -1.38, "parting_C8–H10_Å": 1.1, "bonded": "no bond to the slab"}, "top": {"eV_against_the_top_on_the_structures_mesh": 0.0, "parting_C8–H10_Å": 1.67, "bonded": "C to 1 Mo; H to 1 Mo and 1 Si"}, "after": {"eV_against_the_top_on_the_structures_mesh": -1.72, "parting_C8–H10_Å": 3.83, "bonded": "C to 1 Si; H to 1 Mo and 1 Si"}}, "at_the_top": {"bonds_to_the_slab_Å": {"C8–Mo(s)": [2.66], "H10–Si(s)": [1.75], "H10–Mo(s)": [1.88]}, "own_bonds_Å": {"C1–C5": 1.53, "C5–C8": 1.52}, "bader_charge_e": -0.46, "bader_charges_e": {"C1": 0.03, "C5": 0.06, "C8": -0.19}, "work_function_eV": {"clean": 5.07, "with_it": 4.64}, "d_band_centre_of_the_bonded_atoms_when_clean_eV": -0.1, "largest_move_of_a_slab_atom_Å": 0.34, "wavenumbers_cm-1": "593i 49 68 107 149 173 247 271 446 640 715 815 877 974 1005 1009 1100 1186 1264 1294 1357 1394 1419 1428 1442 1451 2902 2937 2939 2944 2998 3005 3008", "structure_Å": "C1 0.00 0.00 3.69; H2 -0.72 0.64 4.23; H3 1.00 0.44 3.82; H4 0.00 -0.99 4.17; C5 -0.37 -0.12 2.21; H6 0.35 -0.79 1.70; H7 -1.36 -0.60 2.11; C8 -0.36 1.24 1.54; H9 -1.11 1.93 1.96; H10 -1.51 0.74 0.43; H11 0.63 1.71 1.63; Mo(s) -0.72 1.52 -1.08; Si(s) -3.08 0.10 0.00"}}, "notes": ["In RPBE the reactant lies above the free molecule at this structure, so that method's rates here mean little.", "No barrier was sought between the gas and its adsorbed state."], "run_times": ["a search for a fragment's poses with the learned potential PET-MAD (71 atoms): 619 s on 16 vCPUs (Intel Xeon).", "a search for a step's saddles with the learned potential PET-MAD (71 atoms): 1,266 s on 16 vCPUs (AMD EPYC).", "rev-vdW-DF2 search for a saddle and its ends in our DFT code, with the learned potential PET-MAD choosing the steps, 2 runs (71 atoms): 589 to 898 s each on 16 vCPUs (Intel Xeon).", "rev-vdW-DF2 relaxation of a slab in our DFT code (60 atoms): 35 s on 16 vCPUs (Intel Xeon).", "rev-vdW-DF2 single point on a slab in our DFT code, with a search for lower electronic states, 3 runs (60 to 71 atoms): 21 to 227 s each on 16 vCPUs (AMD EPYC, Intel Xeon).", "r²SCAN+rVV10 single point on a slab in our DFT code, with a search for lower electronic states, 2 runs (60 to 71 atoms): 94 to 333 s each on 16 vCPUs (Intel Xeon).", "optB88-vdW single point on a slab in our DFT code, with a search for lower electronic states, 2 runs (60 to 71 atoms): 31 to 38 s each on 16 vCPUs (AMD EPYC, Intel Xeon).", "RPBE single point on a slab in our DFT code, with a search for lower electronic states, 2 runs (60 to 71 atoms): 33 to 46 s each on 16 vCPUs (Intel Xeon).", "searches for saddles and their ends with a learned potential, and not DFT (71 atoms): 20 s on one shared H100.", "rev-vdW-DF2 force constants of an adsorbate by finite differences in our DFT code, 2 runs (71 atoms): 249 to 424 s each on 16 vCPUs (AMD EPYC, Intel Xeon)."]}